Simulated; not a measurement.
{"formula": "CaY2Te4", "space_group": "P2/m", "property": "phonon spectrum", "method": {"name": "harmonic phonons by finite displacements in r²SCAN+rVV10", "program": "The DFT code for the forces and phonopy 4.13 for the interpolation, with our own scripts for the force constants and sums", "known_error": "In our tests of r²SCAN on insulators without moments, the highest optical frequency at Γ, without any longitudinal shift, was typically 1.3% from the measured one (91 crystals) and the entropy at 298 K 1.2% (62), with nine in ten within about 6 and 4%, but one soft polar mode was 30% too low."}, "notes": ["The force constants are from frozen waves at 8 distinct wavevectors, on a superlattice that is at least 8 Å across.", "The LO–TO splitting is from Born charges and ε∞ found by perturbation theory with r²SCAN.", "The optical frequencies at Γ are without the shift of the longitudinal modes.", "On a superlattice under 10 Å across the displacements may be off by 5% or more, since it has few of the long waves on which they rest.", "The sums over the modes are given whether or not the crystal survives to each temperature, and leave out anharmonicity and thermal expansion.", "An instability between the calculated wavevectors could be missed, as could a weak one to a uniform strain.", "The Debye temperature is that of a Debye spectrum with the same mean frequency, and can lie far from the usual one, which rests on the sound waves.", "The dispersion's lines are in the reciprocal axes of the conventional cell, and run from Γ up to the wave that doubles the primitive cell. A point with * is interpolated, which is least sure for the lowest branches, and can make a real mode imaginary. At ζ = 0 the longitudinal modes have their shift for that direction. On a superlattice under 10 Å across, a low mode with * can be off by half or more, as one was in our test of HfVGe.", "Wavevectors q are in the reciprocal axes of the conventional cell.", "The values leave out spin–orbit coupling.", "The remaining notes are on the crystal's structure and ground state.", "Without spin–orbit coupling, a narrow gap in r²SCAN+rVV10 of a compound of Sb, Te, Hg or Tl can be too wide as well as too narrow.", "With spin–orbit coupling a gap in r²SCAN+rVV10 is usually too narrow, so it needn't be nearer the real one than the gap without."], "values": {"has_imaginary_modes": false, "highest_frequency_cm-1": 220, "optical_frequencies_at_gamma_cm-1": [55, 59, 76, 87, 88, 105, 109, 112, 121, 129, 132, 136, 137, 159, 159, 172, 200, 205], "highest_longitudinal_frequency_at_gamma_cm-1": 220, "frequencies_at_zone_boundary_cm-1": {"q = (1/2, 0, 1/2)": [30, 42, 44, 44, 60, 68, 87, 95, 105, 108, 121, 122, 128, 133, 157, 160, 168, 168, 176, 177, 193], "q = (0, 0, 1/2)": [32, 33, 49, 69, 76, 80, 82, 88, 90, 98, 109, 115, 132, 133, 135, 145, 157, 174, 180, 205, 216], "q = (1/2, 0, 0)": [34, 41, 60, 62, 64, 81, 88, 88, 98, 100, 101, 109, 133, 134, 149, 157, 160, 161, 189, 191, 215], "q = (1/2, 1/2, 1/2)": [52, 52, 59, 63, 80, 80, 87, 93, 106, 109, 112, 120, 132, 133, 137, 139, 164, 166, 169, 201, 205], "q = (0, 1/2, 1/2)": [52, 66, 71, 73, 88, 92, 95, 97, 98, 101, 101, 109, 139, 140, 149, 157, 162, 163, 165, 186, 192], "q = (0, 1/2, 0)": [53, 57, 65, 77, 78, 78, 92, 92, 106, 107, 120, 123, 128, 140, 156, 156, 162, 167, 174, 177, 189], "q = (1/2, 1/2, 0)": [56, 61, 69, 77, 85, 87, 90, 94, 98, 104, 111, 113, 131, 134, 141, 145, 162, 178, 179, 183, 187]}, "dispersion_cm-1": {"(ζ, 0, 0)": {"ζ = 0": [0, 0, 0, 55, 59, 77, 87, 89, 105, 109, 112, 121, 132, 135, 137, 146, 159, 168, 190, 205, 215], "ζ = 1/8*": [14, 14, 21, 56, 59, 77, 87, 90, 101, 108, 112, 124, 132, 132, 138, 148, 159, 168, 190, 203, 215], "ζ = 1/4*": [25, 27, 40, 59, 60, 77, 87, 94, 94, 105, 110, 122, 129, 132, 142, 151, 158, 168, 190, 198, 215], "ζ = 3/8*": [32, 37, 54, 61, 63, 82, 85, 88, 98, 102, 108, 111, 132, 133, 147, 155, 158, 165, 190, 193, 215], "ζ = 1/2": [34, 41, 60, 62, 64, 81, 88, 88, 98, 100, 101, 109, 133, 134, 149, 157, 160, 161, 189, 191, 215]}, "(0, ζ, 0)": {"ζ = 0": [0, 0, 0, 55, 60, 76, 87, 89, 105, 109, 112, 123, 129, 136, 137, 144, 159, 172, 200, 204, 205], "ζ = 1/8*": [19, 24, 39, 59, 69, 74, 88, 89, 101, 104, 110, 129, 130, 137, 138, 149, 157, 172, 195, 200, 203], "ζ = 1/4*": [36, 43, 67, 67, 75, 84, 89, 91, 96, 98, 106, 128, 134, 138, 148, 153, 159, 171, 183, 187, 199], "ζ = 3/8*": [48, 56, 63, 77, 81, 83, 91, 91, 96, 105, 114, 126, 132, 138, 153, 158, 163, 169, 172, 179, 194], "ζ = 1/2": [53, 57, 65, 77, 78, 78, 92, 92, 106, 107, 120, 123, 128, 140, 156, 156, 162, 167, 174, 177, 189]}, "(0, 0, ζ)": {"ζ = 0": [0, 0, 0, 55, 59, 76, 87, 89, 105, 109, 112, 121, 129, 132, 137, 137, 159, 165, 200, 203, 216], "ζ = 1/8*": [12, 13, 18, 57, 59, 77, 87, 89, 101, 107, 112, 124, 130, 132, 132, 140, 159, 166, 198, 203, 216], "ζ = 1/4*": [23, 24, 34, 61, 62, 78, 87, 91, 94, 104, 111, 125, 128, 132, 133, 142, 158, 167, 193, 204, 216], "ζ = 3/8*": [30, 31, 45, 65, 71, 81, 84, 89, 91, 100, 110, 118, 132, 132, 135, 144, 158, 170, 186, 205, 216], "ζ = 1/2": [32, 33, 49, 69, 76, 80, 82, 88, 90, 98, 109, 115, 132, 133, 135, 145, 157, 174, 180, 205, 216]}}, "density_of_states": {"bin_width_cm-1": 20, "percent_of_modes": [0, 3, 10, 11, 17, 13, 12, 11, 11, 9, 2]}, "mean_frequency_cm-1": 116, "mean_frequency_by_element_cm-1": {"Ca": 160, "Y": 132, "Te": 98}, "debye_temperature_of_the_mean_frequency_K": 223, "widest_gap_cm-1": 0, "zero_point_energy_meV_per_atom": 21.6, "vibrational_free_energy_meV_per_atom": {"50 K": 21, "100 K": 14, "200 K": -12, "298 K": -51, "600 K": -212, "1000 K": -486}, "vibrational_entropy_J_per_K_mol_atoms": {"50 K": 6.5, "100 K": 17.5, "200 K": 32.5, "298 K": 42.1, "600 K": 59.2, "1000 K": 71.9}, "isochoric_heat_capacity_J_per_K_mol_atoms": {"50 K": 11.5, "100 K": 19.5, "200 K": 23.4, "298 K": 24.2, "600 K": 24.8, "1000 K": 24.9}, "isochoric_specific_heat_at_298_K_J_per_g_K": 0.233, "mean_on_site_force_constant_N_per_m": {"Ca": 64, "Y": 102, "Te": 82}, "rms_displacement_along_one_axis_at_298_K_Å": {"Ca": 0.109, "Y": 0.102, "Te": 0.102}, "rms_displacement_along_one_axis_at_0_K_Å": {"Ca": 0.054, "Y": 0.042, "Te": 0.04}, "rms_displacement_by_axis_at_298_K_Å": {"Ca": {"a": 0.116, "b": 0.107, "c": 0.103}, "Y": {"a": 0.097, "b": 0.095, "c": 0.109}, "Te": {"a": 0.102, "b": 0.101, "c": 0.103}}}, "structure": {"cell": {"a": 7.498, "b": 4.386, "c": 7.654, "beta": 108.14}, "sites": [["Ca", "1a", 0, 0, 0], ["Y", "1f", 0, 0.5, 0.5], ["Y", "1g", 0.5, 0, 0.5], ["Te", "2m", 0.2474, 0, 0.7409], ["Te", "2n", 0.2597, 0.5, 0.2526]], "relaxed_in": "r²SCAN+rVV10", "starting_structure": "a calculated one from the Materials Project"}, "ground_state": {"method": "r²SCAN+rVV10", "program": "dft", "energy_above_hull_meV_per_atom": 13, "magnetic_order": "none"}, "notes_on_the_results": {"notes": ["The zone's boundary is listed only where a wave doubles the cell. The softest mode there has 64% of its kinetic energy on Te, 24% on Y and 12% on Ca.", "The spectrum has no gap wider than 6 cm⁻¹."]}, "run_times": {"this_property": ["r²SCAN+rVV10 single point, 72 runs: from 11 s (7 atoms, 256 k-points) to 51 s (14 atoms, 128 k-points) on 16 vCPUs, summing to 33 min.", "r²SCAN DFPT permittivity and Born charges with their ground state (7 atoms, 96 k-points, 432-point k-mesh for the density and further k-points of its own for the field's response): 53 s on 16 vCPUs (AMD EPYC).", "phonopy, phonon spectrum and thermal properties from given force constants (7 atoms): 2 s on 4 vCPUs (AMD EPYC).", "phonopy, phonon density of states from given force constants (7 atoms): 2 s on 4 vCPUs (AMD EPYC).", "phonopy, phonon dispersion from given force constants (7 atoms): 1 s on 4 vCPUs (AMD EPYC).", "Together these used 9.1 vCPU-hours."]}}